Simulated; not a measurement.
{"formula": "Mg5FeO6", "space_group": "C2/m", "property": "effective masses", "method": {"name": "r²SCAN+U without spin–orbit coupling or phonons, as the bare bands' conductivity masses, averaged over each edge's carriers at 300 K", "program": "The DFT code and BoltzTraP2 26.3.1"}, "notes": ["A carrier's mass is the harmonic mean over directions.", "The distance to the next band is the least at one k-point, among the states within 0.1 eV of the edge.", "The moments are held in their order, which a real crystal may have lost at 300 K. Another order, even of nearly the same energy, can halve or double a heavy mass.", "Values are capped at 50 mₑ. A heavier mass is only rough, and the interpolation's noise can make it far too light.", "These masses can depend strongly on the U, and with the same U two codes differed by a quarter in one of our tests. Real carriers in such a crystal may hop as small polarons, which are left out.", "The remaining notes are on the crystal's structure and ground state.", "In our tests on oxides, the gap in r²SCAN with a U missed measured ones by 0.5 eV on average, and was about as often too wide as too narrow.", "r²SCAN+U can choose the wrong magnetic order, or give one to a crystal that really has none."], "caution": "Some of these results are doubtful; see the notes after them.", "values": {"electron_mass_mₑ": 15, "electron_masses_by_direction_mₑ": {"along b": 6.6, "at 2° from a": 23, "at 2° from the normal to the ab plane": "over 50"}, "electron_density_of_states_mass_mₑ": 11, "effective_density_of_conduction_states_at_300_K_per_cm3": 8.9e+20, "distance_to_the_next_conduction_band_of_its_spin_eV": 0.06, "hole_mass_mₑ": 43, "hole_masses_by_direction_mₑ": {"along a": 29, "along b": 30, "normal to the ab plane": "over 50"}, "hole_density_of_states_mass_mₑ": 21, "effective_density_of_valence_states_at_300_K_per_cm3": 2.5e+21, "distance_to_the_next_valence_band_of_its_spin_eV": 0.97}, "structure": {"cell": {"a": 5.19, "b": 8.976, "c": 5.189, "beta": 110.05}, "sites": [["Mg", "2a", 0, 0, 0], ["Mg", "4g", 0, 0.3347, 0], ["Mg", "4h", 0, 0.1653, 0.5], ["Fe", "2d", 0, 0.5, 0.5], ["O", "4i", 0.2426, 0, 0.7577], ["O", "8j", 0.2484, 0.1701, 0.2491]], "relaxed_in": "r²SCAN+U (U = 2.5 eV on Fe)", "starting_structure": "a calculated one from the Alexandria database"}, "ground_state": {"method": "r²SCAN+U", "program": "dft", "energy_above_hull_meV_per_atom": 10, "magnetic_order": "antiferromagnetic"}, "notes_on_the_results": {"notes": ["Electrons: 6.59 mₑ along b, 23.2 at 2° from a and 320 at 2° from the normal to the ab plane, with a harmonic mean of 15.1. Their density-of-states mass, with all bands and valleys, is 10.8 mₑ. At the edge's own wavevector, the next band of its spin lies 0.19 eV higher. Among the states within 0.1 eV of the edge, that vertical distance falls to about 0.06 eV.", "Holes: 29.3 mₑ along a, 30.0 along b and 530 normal to the ab plane, with a harmonic mean of 43.3. Their density-of-states mass, with all bands and valleys, is 21.4 mₑ. At the edge's own wavevector, the next band of its spin lies 1.04 eV lower. Among the states within 0.1 eV of the edge, that vertical distance falls to about 0.97 eV.", "HSE06 puts a band edge in another valley, so the masses may differ from these.", "The magnetic cell is twice as large as the crystal's primitive cell. That folds the bands, so the next band can be the same one, brought from another wavevector.", "The remaining notes are on the crystal's structure and ground state.", "The lowest calculated mixture of competing phases rests on the fitted energy of Fe, with which that metal's compounds are usually off by 0.1 eV for each of its atoms, and seldom by over 0.3. Alloys and other metal-rich compounds of Fe are left out in r²SCAN+U, and one of them might lower the mixture."], "on_the_method": {"known_error": "We have no test on magnets or on bands as narrow as its electrons' and holes', whose masses depend strongly on the functional and the U, and whose real carriers often hop as small polarons."}}, "run_times": {"this_property": ["r²SCAN+U single point with band energies, 6 runs (24 atoms, 196 k-points, spin-polarised): from 15 s (bands at 1 k-point) to 58 s (bands at 320 k-points) on 16 vCPUs (AMD EPYC), summing to 3.2 min.", "BoltzTraP2, band interpolation and Boltzmann transport (24 atoms, 8 bands, 242 irreducible k-points): 7 s on 4 vCPUs (Intel Xeon).", "Together these used 51 vCPU-minutes."]}}